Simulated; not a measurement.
{"formula": "LaNiRu2Ga4", "space_group": "R-3m", "property": "plasma frequency and Fermi velocity", "method": {"name": "r²SCAN", "program": "The DFT code and BoltzTraP2 26.3.1", "known_error": "In our tests on 28 metals, its plasma frequencies missed the measured ones by 13% in the median and were mostly too high, most of all in the magnets Fe and FeSn, at 1.7 and 2.6 times the measured."}, "notes": ["BoltzTraP2 interpolated the bands from 512 irreducible k-points. The sums over the Fermi surface are at 300 K, without spin–orbit coupling. The plasma frequency is Drude's, unscreened. All electrons are taken to have one mean free path λ, which isn't calculated. Correlations that make electrons heavier are left out."], "values": {"plasma_frequency_eV": 4.11, "rms_fermi_velocity_1e5_m_per_s": 4.48, "resistivity_times_mean_free_path_1e-16_ohm_m2": 14.5, "lowest_plasma_frequency_eV": 2.35, "highest_plasma_frequency_eV": 4.75, "resistivity_times_mean_free_path_along_best_axis_1e-16_ohm_m2": 11.4, "resistivity_times_mean_free_path_along_worst_axis_1e-16_ohm_m2": 31.7}, "structure": {"cell": {"a": 4.199, "c": 26.592}, "sites": [["La", "3a", 0, 0, 0], ["Ni", "3b", 0, 0, 0.5], ["Ru", "6c", 0, 0, 0.2277], ["Ga", "6c", 0, 0, 0.1323], ["Ga", "6c", 0, 0, 0.4075]], "relaxed_in": "r²SCAN", "starting_structure": "a calculated one from the Alexandria database"}, "ground_state": {"method": "r²SCAN", "program": "dft", "energy_above_hull_meV_per_atom": 79, "magnetic_order": "none"}, "notes_on_the_results": {"notes": ["The plasma frequency is 4.75 eV in the ab plane and 2.35 along c, with a root mean square of 4.11. On their own k-mesh, these sums have 0.55 states per eV and atom at the Fermi level.", "The resistivity times λ is 11.4 × 10⁻¹⁶ Ω m² in the ab plane and 31.7 along c, with a harmonic mean of 14.5."]}, "run_times": {"this_property": ["r²SCAN single point with band energies (8 atoms, 392 k-points, bands at 72 k-points): 14 s on 4 vCPUs (AMD EPYC).", "r²SCAN single point with band energies, 4 runs (8 atoms, 392 k-points): from 8 s (bands at 198 k-points) to 16 s (bands at 320 k-points) on 16 vCPUs, summing to 46 s.", "BoltzTraP2, band interpolation and Boltzmann transport, 3 runs (8 atoms, 7 bands): from 5 s (72 irreducible k-points) to 7 s (512 irreducible k-points) on 4 vCPUs (AMD EPYC), summing to 19 s.", "Together these used 14 vCPU-minutes."]}}